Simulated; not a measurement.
{"formula": "C9H14N2O2", "space_group": "P-1", "property": "Bader charges", "method": {"name": "r²SCAN+rVV10, with Bader's analysis of the density", "program": "our DFT code", "known_error": "In our tests on over 100 crystals, our DFT code's and VASP's mean charges of an element differed by 0.01 e in the median, and by about 0.3 e at most, in perchlorates, where our DFT code's match a calculation with all the electrons."}, "notes": ["Sites are numbered by element in the order of the structure's list, and are given only where an element's atoms differ by 0.05 e or more.", "A Bader charge is not an oxidation state: in a salt it's usually smaller, and in an alloy it also counts how the atoms share the space.", "Our own script averages the atoms' charges, and gives any maximum of the density on a bond between two like atoms of a non-metal or metalloid to those atoms.", "The remaining notes are on the crystal's structure and ground state.", "In a crystal of molecules, the gap in r²SCAN+rVV10 was typically 35 to 45% narrower than by G₀W₀ in our tests."], "values": {"mean_charges_e": {"C": 0.42, "H": 0.1, "O": -1.25, "N": -1.31}, "charges_of_unlike_sites_e": {"C1": 0.0, "C2": 0.05, "C3": 0.0, "C4": -0.01, "C5": -0.03, "C6": 1.52, "C7": 1.52, "C8": 0.71, "C9": -0.01, "H1": 0.04, "H2": 0.04, "H3": 0.01, "H4": 0.02, "H5": 0.01, "H6": 0.03, "H7": 0.04, "H8": 0.05, "H9": 0.0, "H10": 0.05, "H11": 0.04, "H12": 0.03, "H13": 0.51, "H14": 0.51}, "mean_basin_volumes_Å3": {"C": 7.4, "H": 6.0, "O": 17.3, "N": 13.2}}, "structure": {"cell": {"a": 5.69, "b": 7.818, "c": 9.963, "alpha": 78.96, "beta": 89.28, "gamma": 82.06}, "sites": [["C", "2i", 0.0042, 0.3084, 0.2861], ["C", "2i", 0.0303, 0.1774, 0.7959], ["C", "2i", 0.0751, 0.6294, 0.2326], ["C", "2i", 0.1144, 0.4992, 0.7434], ["C", "2i", 0.2222, 0.1287, 0.9072], ["C", "2i", 0.2348, 0.5769, 0.118], ["C", "2i", 0.2402, 0.5831, 0.3587], ["C", "2i", 0.2736, 0.3094, 0.2833], ["C", "2i", 0.4162, 0.1285, 0.3114], ["H", "2i", 0.0432, 0.7597, 0.6133], ["H", "2i", 0.0446, 0.762, 0.7917], ["H", "2i", 0.1001, 0.1446, 0.6997], ["H", "2i", 0.1144, 0.9002, 0.1758], ["H", "2i", 0.1605, 0.1763, 0.9994], ["H", "2i", 0.2247, 0.4681, 0.6585], ["H", "2i", 0.2274, 0.4735, 0.8346], ["H", "2i", 0.2671, -0.0139, 0.9346], ["H", "2i", 0.3843, 0.1842, 0.8749], ["H", "2i", 0.3599, 0.0522, 0.4066], ["H", "2i", 0.3868, 0.0591, 0.2294], ["H", "2i", 0.3945, 0.8635, 0.6819], ["H", "2i", 0.4647, 0.3604, 0.0904], ["H", "2i", 0.4651, 0.3657, 0.4552], ["O", "2i", 0.2769, 0.6804, 0.0131], ["O", "2i", 0.2885, 0.6925, 0.4249], ["N", "2i", 0.3274, 0.4064, 0.1479], ["N", "2i", 0.3281, 0.4115, 0.3853]], "relaxed_in": "r²SCAN+rVV10", "starting_structure": "a measured one from the Crystallography Open Database"}, "ground_state": {"method": "r²SCAN+rVV10", "program": "our DFT code", "energy_above_hull_meV_per_atom": 102, "magnetic_order": "none"}, "notes_on_the_results": {"notes": ["The basins leave out 2% of the cell, where the density is under 0.001 electrons per bohr³."]}, "run_times": {"this_property": ["Our DFT code, r²SCAN+rVV10 single point with Bader charges (54 atoms, 96 k-points): 25 s on 16 vCPUs (AMD EPYC)."]}}